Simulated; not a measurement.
{"formula": "Ag2GeSbSe4", "space_group": "Pmn2_1", "property": "band gap", "method": {"name": "HSE06, without phonons or spin–orbit coupling, but for the values that name the coupling", "program": "dft", "known_error": "In our tests HSE06 closed several narrow gaps, of up to 0.3 eV, and an optical one of 0.75 eV. A zero can also be false where the real crystal has a lower symmetry."}, "notes": ["The calculation keeps the crystal's symmetry, so it could miss a gap that needs orbitals or charges to order, or atoms to pair."], "caution": "The crystal's structure or ground state is in some doubt; see the notes after the results.", "values": {"band_gap_eV": 0.0, "band_gap_with_spin_orbit_eV": 0.0}, "structure": {"cell": {"a": 11.143, "b": 5.631, "c": 5.659}, "sites": [["Ag", "4b", 0.25, 0.252, 0], ["Ge", "2a", 0, 0.26, 0.5085], ["Sb", "2a", 0, 0.753, 1.0015], ["Se", "2a", 0, 0.239, 0.9664], ["Se", "2a", 0, 0.724, 0.4802], ["Se", "4b", 0.2469, 0.2468, 0.4928]], "relaxed_in": "r²SCAN+rVV10", "starting_structure": "a calculated one from the Alexandria database"}, "ground_state": {"method": "r²SCAN+rVV10", "program": "dft", "energy_above_hull_meV_per_atom": 80, "band_gap_eV": 0.0, "band_gap_with_spin_orbit_eV": 0.0, "magnetic_order": "none"}, "notes_on_the_results": {"notes": ["When HSE06 is made self-consistent with spin–orbit coupling, there is still no gap.", "The remaining notes are on the crystal's structure and ground state.", "The crystal's relaxation moved far from the starting structure.", "Started from a learned potential's guess instead, DFT relaxes the crystal into another form, with space group Pmn2_1 and 25.08 Å³ per atom, which is 4 meV per atom lower."]}, "run_times": {"this_property": ["HSE06 single point with band energies (16 atoms, 75 k-points, bands at 13 k-points): 2.0 min on 16 vCPUs (AMD EPYC).", "HSE06 single point (16 atoms, 75 k-points): 56 s on 16 vCPUs (AMD EPYC).", "r²SCAN+SOC single point with band energies (16 atoms, 72 k-points, with a search for the band edges over many further k-points): 54 s on 16 vCPUs (AMD EPYC).", "HSE06+SOC single point with band energies (16 atoms, 75 k-points, bands at 4 k-points): 25 min on 8 vCPUs (AMD EPYC).", "r²SCAN single point (16 atoms, 24 k-points): 11 s on 4 vCPUs (AMD EPYC).", "r²SCAN single point (16 atoms, 280 k-points): 23 s on 16 vCPUs (AMD EPYC).", "r²SCAN single point with band energies (16 atoms, 144 k-points, bands at 137 k-points): 35 s on 16 vCPUs (AMD EPYC).", "Together these used 4.6 vCPU-hours."]}}